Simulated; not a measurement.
{"step": "SiH2I2* → SiH2I* + I*", "covered_by": "PF3*, 5 in the cell, or 4.3 a nm²", "face": "CoSi(100)", "about": "Part of a network of reactions for the thermal atomic layer deposition of CoSi on itself. The slab was cut from the crystal at rev-vdW-DF2's lattice (a = 4.419 Å), and is 7.5 Å thick, with its lowest 50% of atoms held and Co and Si outermost. In rev-vdW-DF2 it had the lowest surface energy, by only 1 to 3%, of 29 endings of 6 low-index faces that aren't polar, each in its smallest cell, at chemical potentials midway between those of the film's equilibria with its two neighbouring solids. In rev-vdW-DF2's tests of this slab with Cl, CO and an adatom, a finer k-mesh than the energies' moved an energy of adsorption by up to 0.008 eV (0.5%), a wider cell (where the site was the same) by 0.005 eV (0.3%), and more held layers by 0.01 eV (0.7%), where the percentages are of those energies' mean size. The clean slab has no moment in rev-vdW-DF2, but r²SCAN+rVV10 has a magnetic state that is 20 meV an atom lower, which isn't used.", "method": "Plane-wave PAW DFT in our DFT code. rev-vdW-DF2 made the structures and vibrations, from starts that learned potentials proposed, and r²SCAN+rVV10, optB88-vdW and RPBE are single points on those structures. optB88-vdW is close kin to rev-vdW-DF2, so their agreement shows little. RPBE has no dispersion, so it binds large fragments too weakly, to the slab and to each other. A star marks what is adsorbed. Energies are electronic, with no zero-point energy unless they say so. PET-MAD ran with D3 dispersion. The slab is Co48Si48, with its lowest 48 atoms held, in a cell of 1.17 nm² by 25 Å, with a dipole correction. Its k-mesh is 2×2 shifted for structures and 3×3 for energies, which are extrapolated from a Gaussian smearing of 0.2 eV. Each energy had a search for lower electronic states. rev-vdW-DF2's also tested for a magnet, and the other methods have spin only where it found one. In a bond or a structure the slab's atoms are marked (s) and the layer's (l), and z is from the slab's highest atom under the layer alone. Atoms count as bonded within 1.22 times the sum of their covalent radii plus 0.1 Å, and hollows of different stacking aren't told apart. Wavenumbers are with the slab held still, so by the reduced mass the stretch of a bond to one of its atoms is too low, by up to about half where that atom is much the lighter. The layer is held still too, so the stretch of a heavy atom's bond to one of its light atoms can be several times too low. The layer's copies are spectators, and whatever the equation names is added to them. Every structure has that same count, which stay whole on the slab but are arranged anew, and its energy is taken against the layer alone, as its own search arranged it, which needn't be the lowest way. What is added can squeeze the spectators into the rest of a small cell, which can cost more than on a wide face at this coverage. Only a metal atom that is added, bare or in a complex, may bond to spectators, and not if one of its ligands is their like. Any other bond to one counts as another species, and so as another step. Whether such a layer would form, or last at a process's temperature, isn't tested here. Each reactant and product is at its lowest found, in a cell of its own with the whole layer. But SiH2I2* was sought by landing the free molecule, so a lower form may lie behind a barrier. A path may pass through such a form, and the values still count from the given one.", "the_layer_alone_in_rev-vdW-DF2": {"copies_by_their_bonds": {"P to 1 Co": 5}}, "search": "The learned potential PET-MAD began 18 scans and 40 guesses with the bonds half made, tried tops in 80 further arrangements of the spectators, and refined the lowest. DFT tried 1 of its lowest paths, and a lower one may exist. Moves between sites, of the spectators too, are taken to be faster than the step.", "known_errors": ["Against 15 barriers of small molecules on Ru, Rh, Ir and NiAl, derived from measurements (three are those of functionals that match molecular beams, one of them RPBE), the mean absolute error was 0.41 eV (46% of the mean size) in rev-vdW-DF2, 0.50 (55%) in r²SCAN+rVV10, 0.35 (39%) in optB88-vdW and 0.16 (18%) in RPBE. On average rev-vdW-DF2 put the 7 from the gas 0.56 eV (77%) too low, the 5 splittings on the surface 0.29 eV (31%) too low and the 3 recombinations 0.28 eV (22%) too high. In rev-vdW-DF2, 29 differences between them of over 0.2 eV (0.87 on average) were 58% off, and 86% had the right sign. So rev-vdW-DF2 missed our pass mark (0.2 eV and 25%, with differences under 50% off and 85% right in sign). RPBE met it. Trends between faces are barely tested. No measured case had a halogen, a precursor or a large ligand, or was on Mo or a silicide.", "That check is of clean faces. Among spectators only two values were checked, water's binding among O on Ru and CO's barrier to burning among O on Rh (with 0.44 of a layer, against the measured 0.5), and the mean absolute error was 0.18 eV (20% of the mean size) in rev-vdW-DF2, 0.33 (37%) in r²SCAN+rVV10, 0.18 (21%) in optB88-vdW and 0.27 (30%) in RPBE. These are too few for a pass.", "A lower arrangement may exist. A fragment that is no step's reactant has seldom had such a start.", "Of 161 random states and tops on covered faces, a search twice as long from another seed found one lower by over 0.1 eV for 29 (18%), by 1.12 eV at most, and only a higher one for 25. It found one for 1 of the 2 that had none.", "In 14 random cases with no spin in the narrower cells, VASP's r²SCAN+rVV10 gave the saddles' heights over their two ends within 0.008 eV of this program's on average (1.0% of their mean size), and 0.04 eV at worst."], "outcome": "On the lowest proposed path DFT couldn't converge this step's saddle, so the barrier is only an estimate, which may be too high or too low. The top is no stationary point: DFT relaxed it with its reacting coordinates held where PET-MAD's path was highest, and with springs on any other bond within the adsorbate that was about to part. ", "top_above_the_reactants_eV": {"clean": {"rev-vdW-DF2": 0.1, "r²SCAN+rVV10": 0.14, "optB88-vdW": 0.09, "RPBE": 0.12}}, "top_above_the_free_molecule_eV": {"clean": {"rev-vdW-DF2": -2.4, "r²SCAN+rVV10": -2.6, "optB88-vdW": -2.3, "RPBE": -1.1}}, "top_above_the_products_eV": {"clean": {"rev-vdW-DF2": 0.57, "r²SCAN+rVV10": 0.72, "optB88-vdW": 0.49, "RPBE": 0.61}}, "reaction_energy_eV": {"covered": {"rev-vdW-DF2": -0.7, "r²SCAN+rVV10": -0.84, "optB88-vdW": -0.68, "RPBE": -0.1, "range": "0.74 eV, 128% of their mean size (0.16 eV without RPBE)", "signs": "agree"}, "clean": {"rev-vdW-DF2": -0.47, "r²SCAN+rVV10": -0.58, "optB88-vdW": -0.39, "RPBE": -0.49}}, "entrance": "PET-MAD pressed the molecule through the layer onto the slab and lifted it off in several ways, and DFT relaxed only the highest point of the lowest one or two, with the height of its centre held and springs that keep its bonds from stretching far, which can raise it. A point whose layer then moved by over 0.8 Å is passed over, so the easiest way in may be lower. It lay 3.2 Å from the slab, and at -0.55 eV against the free molecule in rev-vdW-DF2. So no clear barrier over the gas was seen, but the potential may hide one further in. The layer moved by up to 0.3 Å in that relaxation, so a point further in may lie higher.", "in_rev-vdW-DF2": {"apart": {"SiH2I2*": "I to 1 Co", "I*": "I to 1 Co and 1 Si", "SiH2I*": "Si to 1 Co"}, "at_the_top": {"bonds_to_the_slab_Å": {"Si2–Co(s)": [2.15], "Si2–Si(s)": [2.67], "H4–Co(s)": [1.54], "I5–Si(s)": [2.62]}, "own_bonds_Å": {"I1–Si2": 2.44, "Si2–H3": 1.49, "Si2–H4": 1.69}, "bader_charge_e": -0.01, "bader_charges_e": {"I1": -0.37, "Si2": 1.66, "H3": -0.6, "H4": -0.38, "I5": -0.32}, "work_function_eV": {"the_layer_alone": 5.52, "with_it": 5.35}, "wavenumbers_cm-1": "40 54 69 80 94 110 133 246 317 426 653 796 1105 1751 2162", "to_the_nearest_spectators_Å": ["Si2–F(l) 2.71", "I1–F(l) 3.19", "I5–P(l) 3.37"], "structure_Å": "I1 0.00 0.00 3.90; Si2 -0.24 -1.22 1.81; H3 -0.32 -2.62 2.31; H4 -1.80 -0.82 1.31; I5 -3.97 -0.45 2.51; Si(s) -0.22 -2.96 -0.21; Co(s) -1.15 -0.78 -0.09; Si(s) -3.40 0.29 0.06; F(l) 1.94 -2.46 2.86; F(l) 0.74 2.91 2.84; P(l) -3.92 2.88 1.97"}}, "notes": ["SiH2I2* is bound differently on the clean face (I to 1 Co; Si to 1 Co and 1 Si; H to 1 Co; I to 1 Co and 1 Si), so the two faces' values are of unlike states.", "In RPBE the reactant lies above the free molecule at this structure, so barriers and rates from that state mean little there."], "doubts": ["Some of these results are doubtful; see the notes after them."], "notes_on_the_results": {"doubts": ["In rev-vdW-DF2 1 of 4 starts of SiH2I2* on the clean face didn't stay as they were. The lowest of those became SiHI2* + H*, 0.06 eV below the given state, which may be short-lived.", "On PET-MAD 35 of 112 starts of SiH2I2* on the clean face broke up, so it may split as it lands. Its state is only the lowest that stayed whole."]}, "run_times": ["a search for a fragment's layers with the learned potential PET-MAD (132 atoms): 3,594 s on 16 vCPUs (AMD EPYC).", "anneals by molecular dynamics, and relaxations with a learned potential, and not DFT (116 atoms): 90 s on one shared H100.", "relaxations with a learned potential, and not DFT (116 atoms): 2 s on one shared H100.", "rev-vdW-DF2 relaxation of a slab in our DFT code, 5 runs (116 atoms): 99 to 266 s each on 16 vCPUs (AMD EPYC).", "rev-vdW-DF2 single point on a slab in our DFT code, with a search for lower electronic states, 3 runs (116 to 121 atoms): 25 to 815 s each on 16 vCPUs (AMD EPYC, Intel Xeon).", "a search for a fragment's poses with the learned potential PET-MAD (101 atoms): 1,307 s on 16 vCPUs (AMD EPYC).", "a search for a step's saddles with the learned potential PET-MAD, 2 runs (101 to 121 atoms): 825 to 3,070 s each on 16 vCPUs (AMD EPYC).", "a search for a fragment's poses among spectators with the learned potential PET-MAD (121 atoms): 968 s on 16 vCPUs (AMD EPYC).", "rev-vdW-DF2 search for a saddle and its ends in our DFT code, with the learned potential PET-MAD choosing the steps (121 atoms): 9,208 s on 16 vCPUs (Intel Xeon).", "r²SCAN+rVV10 single point on a slab in our DFT code, with a search for lower electronic states, 2 runs (116 to 121 atoms): 315 to 342 s each on 16 vCPUs (Intel Xeon).", "optB88-vdW single point on a slab in our DFT code, with a search for lower electronic states, 2 runs (116 to 121 atoms): 88 to 99 s each on 16 vCPUs (AMD EPYC).", "RPBE single point on a slab in our DFT code, with a search for lower electronic states, 2 runs (116 to 121 atoms): 47 to 58 s each on 16 vCPUs (AMD EPYC).", "rev-vdW-DF2 force constants of an adsorbate by finite differences in our DFT code (121 atoms): 642 s on 16 vCPUs (Intel Xeon)."]}